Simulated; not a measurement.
{"formula": "Co5Pt4", "space_group": "I4/mmm", "property": "magnetic moments under pressure", "method": {"name": "r²SCAN, from cells of slightly less and more volume with the shape and atoms relaxed, at 0 K", "program": "dft", "known_error": "In our tests of r²SCAN on three strongly magnetic metals, the net moment's fall with pressure was within 12% of the measured one in two of them, but three times too small in YFe₂, and in 29 crystals whose d ln m/d ln V was 1 or more, another meta-GGA found no magnetic order in half, and typically differed by a factor of two in the rest."}, "notes": ["The values leave out spin–orbit coupling.", "The remaining notes are on the crystal's structure and ground state.", "r²SCAN puts the magnetic metals Cr, Fe and Co too low in energy beside many of their compounds, so one that has been made can seem unstable, most of all where that element is among its competing phases.", "r²SCAN can give a metal moments that are too large, or that the real one lacks, and can choose the wrong order."], "structure": {"cell": {"a": 7.953, "c": 3.73}, "sites": [["Co", "2a", 0, 0, 0], ["Co", "8i", 0.3492, 0, 0], ["Pt", "8h", 0.3337, 0.3337, 0]], "relaxed_in": "r²SCAN", "starting_structure": "a calculated one from the Alexandria database"}, "values": {"log_moment_slope_with_log_volume": 0.32, "hydrostatic_bulk_modulus_GPa": 229}, "ground_state": {"method": "r²SCAN", "program": "dft", "energy_above_hull_meV_per_atom": 61, "magnetic_order": "ferromagnetic"}, "notes_on_the_results": {"notes": ["With 2% less and more volume (steps of 0.02 in ln V), and the shape and atoms relaxed, in the same magnetic order, the pressure changes by +4.82 and −4.35 GPa, which is a bulk modulus of 229 GPa. Each 1% of volume changes a by 0.32% and c by 0.35%.", "The integral of the spin density's size, which is 1.44 μB per atom, changes by −0.69% when squeezed and by +0.60% when stretched, so d ln m/d ln V is 0.32. The net moment changes by −0.062 and +0.051 μB per formula unit.", "The remaining notes are on the crystal's structure and ground state.", "Another structure of this formula, one from Alexandria in space group I4/mmm too but with its atoms arranged differently, lies 39 meV per atom below the crystal."]}, "run_times": {"this_property": ["r²SCAN relaxation in a fixed cell, 5 runs (9 atoms, 1,029 k-points, spin-polarised): from 21 s (1 step) to 42 s (4 steps) on 16 vCPUs, summing to 2.3 min."]}}